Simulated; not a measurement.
{"material": "amorphous Zn₄₃In₃₃Sn₂₄ oxide", "nominal_atomic_percent": {"In": 13.72, "O": 58.42, "Sn": 9.98, "Zn": 17.88}, "how_its_cells_were_made": "The learned potential PET-MAD-S 1.6 cooled 6 melts of about 101 atoms (starting temperature 3400 to 4000 K) at 75 to 87 K/ps, with its pressure corrected to DFT's, to 45% of their starting temperature, and then to 300 K in a few ps. VASP, in r²SCAN+rVV10 without spin, then relaxed each glass's atoms and volume at 0 K. Springs kept the hot anions from pairing. So fast a quench leaves more disorder than a real glass has, and the composition may really crystallise or unmix.", "cell": "Number 4 of 6. One cell's values scatter about the glass's.", "atoms_in_the_cell": {"In": 14, "O": 59, "Sn": 10, "Zn": 18}, "structure": {"method": "A learned potential's quench, last relaxed in r²SCAN+rVV10 by our DFT code.", "cubic_cell_side_angstrom": 10.91, "positions_angstrom": {"In": [[5.14, 2.55, 8.7], [2.61, 5.74, 8.74], [8.1, 3.28, 6.2], [2.92, 8.84, 6.95], [7.65, 7.89, 1.02], [0.67, 9.88, 5.37], [2.89, 3.44, 6.23], [6.16, 8.53, 5.31], [2.01, 6.33, 0.83], [6.75, 2.62, 0.93], [10.16, 9.04, 8.99], [3.01, 8.79, 3.22], [9.47, 7.69, 3.6], [9.67, 2.03, 9.52]], "O": [[10.45, 6.6, 5.0], [9.65, 9.36, 4.86], [0.19, 5.93, 10.81], [8.13, 1.33, 10.83], [9.33, 7.18, 8.13], [5.37, 1.17, 1.22], [0.03, 0.59, 1.6], [7.52, 9.41, 6.97], [3.01, 7.34, 10.1], [9.62, 8.76, 1.85], [3.37, 1.75, 9.81], [2.33, 10.86, 6.08], [10.04, 3.75, 5.56], [1.49, 2.47, 7.44], [6.58, 3.85, 7.51], [9.06, 4.26, 9.7], [7.11, 9.77, 4.01], [4.77, 9.84, 6.2], [8.13, 5.78, 0.74], [0.63, 3.42, 2.91], [4.3, 10.35, 3.49], [2.83, 4.68, 10.59], [5.94, 4.25, 2.28], [0.63, 9.1, 10.47], [9.88, 5.52, 2.67], [7.41, 4.27, 4.51], [5.76, 8.89, 9.13], [2.13, 8.17, 5.09], [9.3, 2.35, 7.59], [5.54, 6.72, 0.85], [6.68, 6.89, 6.44], [10.62, 1.0, 4.72], [0.84, 5.67, 7.76], [7.49, 7.03, 3.13], [6.21, 6.27, 8.93], [9.62, 0.07, 8.72], [5.84, 3.74, 10.36], [8.62, 3.37, 1.72], [2.53, 2.12, 1.71], [7.75, 1.2, 5.86], [7.95, 0.97, 2.83], [2.69, 2.13, 4.4], [4.59, 7.5, 4.11], [0.67, 8.85, 7.32], [5.53, 1.56, 4.14], [0.09, 2.91, 10.89], [3.37, 5.38, 2.22], [1.38, 10.27, 3.36], [3.21, 10.11, 8.58], [4.22, 1.77, 6.86], [3.73, 6.82, 7.12], [4.58, 4.65, 5.35], [3.95, 4.3, 7.99], [8.22, 8.71, 10.01], [6.36, 0.79, 8.81], [2.0, 4.88, 4.86], [6.55, 9.66, 1.16], [1.46, 7.78, 2.2], [2.71, 9.95, 1.05]], "Sn": [[8.66, 0.15, 4.51], [7.36, 7.89, 8.25], [0.08, 4.81, 4.27], [7.8, 5.05, 2.73], [9.94, 4.55, 0.68], [4.04, 0.64, 5.16], [6.08, 0.01, 2.69], [0.58, 9.53, 1.49], [5.42, 5.45, 7.08], [1.15, 1.43, 3.11]], "Zn": [[0.01, 7.1, 6.74], [4.63, 4.84, 0.57], [5.64, 3.45, 4.18], [3.18, 6.4, 5.12], [2.56, 0.99, 8.05], [8.01, 0.36, 7.61], [3.56, 0.77, 0.67], [4.96, 7.56, 10.17], [9.26, 1.35, 1.48], [5.18, 10.38, 8.06], [2.04, 2.88, 10.77], [2.56, 9.28, 10.14], [7.29, 4.99, 9.87], [10.85, 2.19, 6.42], [10.25, 5.56, 8.91], [5.06, 6.41, 2.67], [2.73, 3.73, 2.96], [7.06, 10.51, 10.34]]}}, "density": {"method": "The volume that VASP's r²SCAN+rVV10 gave after the learned potential's quench.", "known_error": "It was 4% from the measured density (root mean square) in 45 oxide glasses and dense films.", "g_per_cm3": 6.29}, "thermal_conductivity": {"method": "Calculated by the harmonic theory of Allen and Feldman, in r²SCAN+rVV10 without spin, by our plane-wave PAW DFT code. That relaxed the cell's atoms again at its volume, to 0.003 eV/Å, and found its force constants by perturbation theory, at 500 eV and Γ. They were interpolated to 4×4×4 wavevectors, with the long-ranged forces of the Born charges. A mode's diffusivity sums its couplings to the others by the heat flux, and we gave that sum's delta function a Gaussian's standard deviation of 0.99 meV, which is four spacings of the lower half of the modes. The modes have Bose–Einstein statistics, and the structure is frozen at every temperature. Anharmonicity, the long free paths of sound waves, any electrons' heat and a film's interfaces are left out.", "known_error": "It usually reads low, and it failed its check on films. For about 55 bulk oxide glasses at room temperature, it gave a median 0.8 of the measured value, and 0.65 to 1.1 for eight in ten. About a quarter of those were measured as diffusivities, which we multiplied by our own heat capacities. For 19 oxide and nitride films the median was 0.8 too, but that range was 0.5 to 1.6, and it predicted the changes between one laboratory's films no better than assuming none. In–Zn and In–Ga–Zn oxides read 0.45 to 0.75, and no oxide of Hf or Zr could be checked. Other temperatures are nearly unchecked, and the cold values can be much lower still, as Si₃N₄'s was at 100 K.", "at_300_k_w_per_m_k": 0.76, "along_x_y_and_z_at_300_k_w_per_m_k": [0.749, 0.795, 0.734], "by_temperature_w_per_m_k": {"100 K": 0.439, "150 K": 0.569, "200 K": 0.658, "250 K": 0.718, "300 K": 0.76, "400 K": 0.809, "500 K": 0.836, "600 K": 0.851}}, "dielectric_response": {"method": "Perturbation theory in r²SCAN+rVV10 by our DFT code, on a shifted 2×2×2 mesh, with the ions' part from the harmonic modes at Γ. One soft mode can dominate that part in a cell.", "known_error": "These weren't themselves checked against measurements. In 356 oxide cells both constants were a median 2% above those of a method in VASP, whose static constant erred by about 25% against measured oxides. That one was 1.6 to 1.8 times too high for five of nine films with much La or Zr, and only 0.4 to 0.6 of the four highest measured constants, those of Nb₂O₅, SrTa₂O₆, LaLuO₃ and a bismuth borate.", "electronic_dielectric_constant": 4.34, "static_dielectric_constant": 14.1, "mean_born_charges_e": {"In": 3.25, "O": -2.09, "Sn": 3.93, "Zn": 2.14}}, "run_times": ["r²SCAN+rVV10 relaxation, perturbation theory with a field and Allen–Feldman sums in our DFT code (101 atoms): 675 s on 16 vCPUs (AMD EPYC)."]}